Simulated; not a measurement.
{"formula": "ScTe", "space_group": "P6_3/mmc", "property": "band gap", "method": {"name": "HSE06, without phonons or spin–orbit coupling", "program": "dft", "known_error": "In our tests HSE06 closed several narrow gaps, of up to 0.3 eV, and an optical one of 0.75 eV. A zero can also be false where the real crystal has a lower symmetry."}, "notes": ["The calculation keeps the crystal's symmetry, so it could miss a gap that needs orbitals or charges to order, or atoms to pair.", "The remaining notes are on the crystal's structure and ground state.", "A real form can lie above another if it is made at high pressure or temperature. DFT can also misrank two forms, as r²SCAN puts rutile above anatase, and hcp Co above bcc."], "structure": {"cell": {"a": 4.133, "c": 13.736}, "sites": [["Sc", "4f", "1/3", "2/3", 0.6192], ["Te", "2a", 0, 0, 0], ["Te", "2c", "1/3", "2/3", 0.25]], "relaxed_in": "r²SCAN", "starting_structure": "a measured one from the Crystallography Open Database"}, "values": {"band_gap_eV": 0.0, "band_gap_with_spin_orbit_eV": null}, "ground_state": {"method": "r²SCAN", "program": "dft", "energy_above_hull_meV_per_atom": 19, "band_gap_eV": 0.0, "band_gap_with_spin_orbit_eV": 0.0, "magnetic_order": "none"}, "notes_on_the_results": {"notes": ["HSE06 with spin–orbit coupling wasn't run, since so plain a metal would have no gap with it either.", "The remaining notes are on the crystal's structure and ground state.", "The crystal lies 19 meV per atom above another structure of this formula, one from the Materials Project in space group P6_3/mmc too but with its atoms arranged differently."]}, "run_times": {"this_property": ["HSE06 single point with band energies (8 atoms, 98 k-points, bands at 8 k-points): 66 s on 16 vCPUs (AMD EPYC)."]}}